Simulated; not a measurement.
{"molecule": "SiOBr2", "what": "The cross section and rate for the ionisation of dibromooxosilicon by electrons, with its polarisability, in the gas", "formula": "Br2OSi", "about": "Each species is calculated as one molecule in vacuum, in its lowest form found. Molecules are chosen to fill series, and some have never been made.", "series": ["The ions of MOBr2, in the gas", "The ions of Si(O)X2, in the gas", "The ions of SiOBrₙ, in the gas"], "method": {"structure": "The lowest form found of the neutral, a singlet, from starts that the learned potential OrbMol-v2 proposed. It was relaxed in ωB97X-D3(BJ), in PySCF.", "cross_section": "The binary-encounter-Bethe (BEB) model of Kim and Rudd (Phys. Rev. A 50, 3954), a formula with no fitted constant, on the binding and kinetic energies of Hartree–Fock orbitals from PySCF 2.15.1. Those are in def2-TZVP. The level with the largest share (53%) of the orbital that ωB97X-D3(BJ)'s ion lacks is moved to ωB97M-V's vertical ionisation energy, as is any that lies above that, and the others keep Hartree–Fock's energies, which are often too deep. The rates depend strongly on those levels, so they're rougher than the peak. It's the total over all the ions that a collision gives, but leaves out excitation followed by autoionisation. Orbitals of like energies are listed together. Atoms beyond Ne have that basis uncontracted, and SBKJC core potentials, after Huo and Kim (Chem. Phys. Lett. 319, 576). Ionisation from those cores is left out.", "on_G₀W₀'s_levels": "The same sum, on ωB97X-D3(BJ)'s orbitals in that basis, with their binding energies from PySCF's G₀W₀ (density-fitted, by analytic continuation), and with no level moved. Each estimates a band of the photoelectron spectrum, without spin–orbit coupling, though beyond about 20 eV a real band often breaks up into satellites. Levels that DFT puts deeper than 40 eV only keep DFT's energies, and are marked so. A level's make-up is Löwdin's, in the free atoms' orbitals.", "dipole_and_polarisability": "ωB97M-V without its VV10 term, in PySCF, with all electrons in x2c-TZVPPall and diffuse functions. The polarisability is the electronic part alone, from the dipole in small static fields."}, "checks_against_measurements": ["On 13 measured peak cross sections of main-group molecules (etchants, CO2 and halides of Si, Ga, Ge and Sn), BEB on Hartree–Fock's levels is off by a mean of 1.54 Å² (20.6%), and it misses the limits that were set beforehand (20% in values, 50% in their differences, and 85% of those with the right sign). Its mean signed error is -9.8%, and its largest is 3.71 Å². Its differences between related molecules are 38% off, and 10 of the 11 that are clearly not zero have the right sign. On those 13, BEB on G₀W₀'s levels is off by 22.7%, and misses the limits too. On 7 more (alcohols, oxides of nitrogen and C2H2), which are too few to judge, the two are off by 12.5% and 20.6%, or 16.1% and 19.5% with a rough value for SiMe4.", "The rates, and the cross sections away from the peak, aren't checked.", "On 240 measured photoelectron bands up to 20 eV, of 50 small closed-shell molecules with no metal (matched in order), G₀W₀ is off by a mean of 0.24 eV (1.6%) and at most 1.0 eV, which passes the limit of 3% that was set beforehand. On 58 measured first bands of closed shells, many with heavy atoms, G₀W₀ is off by a mean of 0.15 eV (1.3%) and at most 0.5 eV, which passes the limit of 3% that was set beforehand. Radicals' aren't checked.", "On 16 measured polarisabilities (of hydrides, halides, three metallocenes and OsO4), ωB97M-V is off by a mean of 0.31 Å³ (3.6%), which passes the limit of 6% that was set beforehand, as do its trends. It had no case like this one, so this counts as unchecked."], "vertical_ionisation_energy_eV": {"ωB97M-V": 10.86, "PBE0-D3(BJ)": 10.65, "r²SCAN-D4": 10.49, "B2GP-PLYP-D3(BJ)": 10.97, "CCSD(T)": 10.99}, "Hartree–Fock_orbitals_[binding_eV,kinetic_eV,electrons]": [[12.0, 30.1, 2, "moved to the ionisation energy"], [12.4, 41.2, 2], [12.7, 18.2, 2], [12.8, 39.2, 2], [13.2, 23.3, 2], [14.0, 24.3, 2], [14.9, 45.3, 2], [15.3, 23.6, 2], [18.3, 22.5, 2], [29.3, 13.6, 2], [30.0, 13.5, 2], [34.4, 70.7, 2], [558.5, 794.6, 2]], "BEB_cross_section_Å²": {"12 eV": 0.128, "15 eV": 1.23, "20 eV": 3.92, "30 eV": 7.48, "50 eV": 10.3, "70 eV": 10.9, "100 eV": 10.5, "200 eV": 8.23, "500 eV": 4.76, "1000 eV": 2.87}, "its_peak": {"eV": 72, "Å²": 10.9}, "BEB_rate_coefficient_for_Maxwellian_electrons_m³_per_s": {"kT = 2 eV": {"value": 1.7e-16, "with_the_methods'_highest_and_lowest_ionisation_energies": [1.6e-16, 1.9e-16]}, "kT = 3 eV": {"value": 1.7e-15, "with_the_methods'_highest_and_lowest_ionisation_energies": [1.7e-15, 1.8e-15]}, "kT = 5 eV": {"value": 1.3e-14, "with_the_methods'_highest_and_lowest_ionisation_energies": [1.3e-14, 1.4e-14]}, "kT = 10 eV": {"value": 7.4e-14, "with_the_methods'_highest_and_lowest_ionisation_energies": [7.3e-14, 7.5e-14]}}, "on_G₀W₀'s_levels": {"G₀W₀_levels_[binding_eV,kinetic_eV,electrons,make-up]": [[11.1, 45.7, 2, "60% O 2p, 37% Br 4p"], [11.5, 45.3, 2, "67% O 2p, 27% Br 4p"], [11.9, 27.1, 2, "78% Br 4p"], [12.1, 18.4, 2, "99% Br 4p"], [12.4, 33.8, 2, "66% Br 4p, 32% O 2p"], [13.3, 21.1, 2, "60% Br 4p, 24% Si 3p"], [13.4, 38.7, 2, "43% O 2p, 42% Br 4p"], [14.4, 21.0, 2, "67% Br 4p"], [17.0, 20.4, 2, "49% Br 4p, 22% Si 3s"], [25.4, 13.9, 2, "86% Br 4s"], [25.9, 16.1, 2, "77% Br 4s"], [29.0, 68.8, 2, "72% O 2s"], [522.2, 793.9, 2, "100% O 1s", "DFT's"]], "BEB_cross_section_Å²": {"12 eV": 0.116, "15 eV": 1.68, "20 eV": 4.67, "30 eV": 8.54, "50 eV": 11.6, "70 eV": 12.1, "100 eV": 11.6, "200 eV": 8.97, "500 eV": 5.16, "1000 eV": 3.1}, "its_peak": {"eV": 70, "Å²": 12.1}, "BEB_rate_coefficient_for_Maxwellian_electrons_m³_per_s": {"kT = 2 eV": 2.1e-16, "kT = 3 eV": 2.1e-15, "kT = 5 eV": 1.6e-14, "kT = 10 eV": 8.5e-14}, "agreement": "Its first level, at 11.10 eV, is 2% above ωB97M-V's vertical ionisation energy without its spin–orbit shift. Its peak is 11% above that on Hartree–Fock's levels, and its rate at kT = 3 eV is 24% above theirs."}, "in_ωB97M-V": {"dipole_moment_D": 3.47, "mean_polarisability_Å³": 10.2}, "atoms_in_ωB97X-D3(BJ)_Å": "Si 0.000 0.000 0.000; O 1.477 0.138 0.261; Br -1.318 1.597 -0.618; Br -1.139 -1.827 0.183", "run_times": ["ωB97X-D3(BJ) relaxations of a neutral species, with its vibrations, and its single points in four functionals and with spin–orbit coupling, and its ions at that structure, its Hartree–Fock orbitals and its dipole in small fields, in PySCF (4 atoms): 471 s on 4 vCPUs (AMD EPYC).", "ωB97X-D3(BJ) single points of a neutral and its cation, with the neutral's Hartree–Fock orbitals and G0W0 levels, in PySCF (4 atoms): 75 s on 4 vCPUs (AMD EPYC)."]}